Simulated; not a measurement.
{"formula": "CaLaFeMoO6", "space_group": "Pc", "property": "magnetic ground state among collinear orders", "method": {"name": "r²SCAN+U (U = 2.5 eV on Fe and 2.7 eV on Mo)", "program": "dft", "known_error": "On oxides and halides with a U in our tests, it told rightly whether a magnet has a net moment or is an antiferromagnet in 158 of 184, missed measured ordered moments by 0.3 μB on average, and gave an order to 10 of 11 that really have none. Its competing phases and elements may have used one too. Put on one zero, their energies agreed within 0.13 meV per atom in nine of ten, but about one magnetic run in fifty ended in another state."}, "notes": ["The moments are spins alone, and a site's is that within a sphere whose radius is about 0.4 of its atom's shortest bond. That holds only a third to three quarters of a 4d or 5d ion's spin.", "A label such as O1 counts that element's sites, in the structure's order.", "The gap in r²SCAN+U may be too narrow, but a U on Mo or W can also open a gap in a crystal that is really a metal."], "caution": "Some of these results are doubtful; see the notes after them.", "values": {"magnetic_order": "ferrimagnetic", "kind_of_order_is_decided_in_this_method": true, "net_moment_μB_per_formula_unit": 3.0, "magnetisation_T": 0.29, "site_moments_μB": {"Fe": 3.94, "Mo": -0.99, "O1": 0.06, "O2": 0.06, "O3": 0.07, "O4": 0.08, "O5": 0.08, "O6": 0.07}, "list_of_orders": [{"order": "the ground state's order (spins opposed in all of the Fe–Mo pairs at 3.90 Å, all at 3.92 Å, all at 3.96 Å and none of the Mo–Mo pairs at 5.55 Å)", "energy_meV_per_magnetic_atom": -95}, {"order": "spins opposed in half of the Fe–Mo pairs at 3.90 Å, half at 3.92 Å, all at 3.96 Å and 1/3 of the Mo–Mo pairs at 5.55 Å", "energy_meV_per_magnetic_atom": -83}, {"order": "spins opposed in none of the Fe–Mo pairs at 3.90 Å, all at 3.92 Å, half at 3.96 Å and 2/3 of the Mo–Mo pairs at 5.55 Å", "energy_meV_per_magnetic_atom": -70}, {"order": "parallel spins", "energy_meV_per_magnetic_atom": 0}]}, "structure": {"cell": {"a": 5.534, "b": 5.641, "c": 9.513, "beta": 124.9}, "sites": [["Ca", "2a", 0, 0.2004, 0], ["La", "2a", 0.4712, 0.2892, 0.4962], ["Fe", "2a", 0.2345, 0.2504, 0.7492], ["Mo", "2a", 0.7338, 0.2493, 0.2478], ["O", "2a", 0.0776, 0.0343, 0.2958], ["O", "2a", 0.3837, 0.4596, 0.1993], ["O", "2a", 0.4875, 0.0373, 0.7067], ["O", "2a", 0.578, 0.2699, 1.0005], ["O", "2a", 0.9038, 0.2242, 0.498], ["O", "2a", 0.9796, 0.4588, 0.7949]], "relaxed_in": "r²SCAN+U (U = 2.5 eV on Fe and 2.7 eV on Mo)", "starting_structure": "a calculated one from the Materials Project"}, "ground_state": {"method": "r²SCAN+U", "program": "dft", "energy_above_hull_meV_per_atom": 17}, "notes_on_the_results": {"notes": ["By their coarse meshes of k-points, the list's energies can be several meV off.", "Spins are opposed in all of the Fe–Mo pairs at 3.89 Å and in all at 3.91 Å. The pairs that O bridges at over 140° are Fe–O–Mo at 3.89 to 3.96 Å (150 to 154°), all opposed.", "This is the lowest state found from 25 collinear starts. The list's distances and energies, per Fe or Mo atom, are from rougher runs with fewer k-points, on the structure relaxed from parallel spins. With the two compared states relaxed and with the full k-points, this state lies 102 meV per Fe or Mo atom below parallel spins. The list leaves out further states, from −70 up.", "The electrons with a U may settle in several states, and this is the lowest that a search found in this cell."]}}